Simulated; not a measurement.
{"formula": "Sc2IrGa8", "space_group": "P4/mmm", "property": "Bader charges", "method": {"name": "r²SCAN, with Bader's analysis of the density", "program": "our DFT code", "known_error": "In our tests on over 100 crystals, our DFT code's and VASP's mean charges of an element differed by 0.01 e in the median, and by about 0.3 e at most, in perchlorates, where our DFT code's match a calculation with all the electrons."}, "notes": ["Sites are numbered by element in the order of the structure's list, and are given only where an element's atoms differ by 0.05 e or more.", "A Bader charge is not an oxidation state: in a salt it's usually smaller, and in an alloy it also counts how the atoms share the space.", "Our own script averages the atoms' charges, and gives any maximum of the density on a bond between two like atoms of a non-metal or metalloid to those atoms.", "Electrons between the atoms, as in an electride, count as an atom's unless the density has a maximum there.", "The values leave out spin–orbit coupling."], "values": {"mean_charges_e": {"Sc": 1.43, "Ir": -1.47, "Ga": -0.17}, "charges_of_unlike_sites_e": {"Ga1": -0.49, "Ga2": -0.49, "Ga3": 0.14}, "mean_basin_volumes_Å3": {"Sc": 11.3, "Ir": 22.1, "Ga": 17.7}}, "structure": {"cell": {"a": 4.166, "c": 10.764}, "sites": [["Sc", "2g", 0, 0, 0.3123], ["Ir", "1a", 0, 0, 0], ["Ga", "2e", 0, 0.5, 0.5], ["Ga", "2h", 0.5, 0.5, 0.3084], ["Ga", "4i", 0, 0.5, 0.1298]], "relaxed_in": "r²SCAN", "starting_structure": "a calculated one from the Alexandria database"}, "ground_state": {"method": "r²SCAN", "program": "our DFT code", "energy_above_hull_meV_per_atom": 1, "magnetic_order": "none"}, "run_times": {"this_property": ["Our DFT code, r²SCAN single point with Bader charges (11 atoms, 486 k-points): 25 s on 4 vCPUs (AMD EPYC)."]}}